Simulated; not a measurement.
{"formula": "VF2", "space_group": "P4_2/mnm", "property": "phonon spectrum", "method": {"name": "harmonic phonons by finite displacements in r²SCAN+U", "program": "The DFT code for the forces and phonopy 4.13 for the interpolation, with our own scripts for the force constants and sums", "known_error": "In our tests of r²SCAN on magnetic insulators, mostly with a U, the highest optical frequency at Γ, without any longitudinal shift, was typically 1% from the measured one and at worst 35% (17 crystals), and the entropy, which lacks the spins' part, up to 22% too low (4)."}, "notes": ["The force constants are from frozen waves at 12 distinct wavevectors, on a superlattice that is at least 9 Å across.", "Its magnetic state has less symmetry than its space group, as has any distortion that comes with it, which can split modes, and where it makes two kinds of one named point, the softer is listed.", "The LO–TO splitting is from Born charges and ε∞ found by perturbation theory with PBEsol+U, on the crystal as relaxed in PBEsol+U, with a U of 2.4 eV on V, so the longitudinal modes and the highest frequency are less sure than the rest.", "The optical frequencies at Γ are without the shift of the longitudinal modes.", "On a superlattice under 10 Å across the displacements may be off by 5% or more, since it has few of the long waves on which they rest.", "The sums over the modes are given whether or not the crystal survives to each temperature, and leave out anharmonicity, thermal expansion and the spins' part.", "An instability between the calculated wavevectors could be missed, as could a weak one to a uniform strain.", "The Debye temperature is that of a Debye spectrum with the same mean frequency, and can lie far from the usual one, which rests on the sound waves.", "The dispersion's lines are in the reciprocal axes of the conventional cell, and run from Γ up to the wave that doubles the primitive cell. A point with * is interpolated, which is least sure for the lowest branches, and can make a real mode imaginary. At ζ = 0 the longitudinal modes have their shift for that direction. On a superlattice under 10 Å across, a low mode with * can be off by half or more, as one was in our test of HfVGe. The moments make some equivalent directions unlike. Each line is only one of those, and its indices don't say which.", "The remaining notes are on the crystal's structure and ground state.", "In our tests on five chlorides and bromides, the gap in r²SCAN with a U was up to 1.5 eV too narrow. We have tested no fluoride, whose gap may be several eV too narrow.", "r²SCAN+U can choose the wrong magnetic order, or give one to a crystal that really has none."], "values": {"has_imaginary_modes": false, "highest_frequency_cm-1": 558, "optical_frequencies_at_gamma_cm-1": [50, 164, 203, 207, 207, 311, 311, 328, 328, 399, 414, 429, 456, 456, 497], "highest_longitudinal_frequency_at_gamma_cm-1": 558, "frequencies_at_zone_boundary_cm-1": {"M": [89, 89, 113, 113, 132, 132, 177, 177, 329, 329, 345, 345, 407, 407, 457, 457, 485, 485], "X": [99, 99, 113, 113, 161, 161, 216, 216, 265, 265, 340, 340, 400, 400, 449, 449, 533, 533], "A": [103, 103, 170, 170, 213, 213, 215, 215, 283, 283, 361, 361, 384, 384, 430, 430, 478, 478], "R": [140, 141, 142, 147, 177, 183, 206, 208, 336, 336, 361, 363, 374, 376, 435, 437, 465, 466], "Z": [152, 152, 167, 167, 182, 182, 205, 205, 288, 288, 361, 361, 383, 383, 429, 429, 490, 490]}, "dispersion_cm-1": {"(ζ, 0, 0)": {"ζ = 0": [0, 0, 0, 50, 164, 203, 207, 217, 311, 313, 328, 328, 399, 414, 429, 456, 497, 558], "ζ = 1/8*": [24, 42, 46, 62, 159, 200, 206, 218, 306, 307, 329, 330, 398, 413, 432, 456, 500, 556], "ζ = 1/4*": [48, 78, 81, 95, 144, 192, 204, 221, 289, 295, 333, 335, 397, 409, 438, 455, 509, 551], "ζ = 3/8*": [74, 100, 107, 123, 133, 180, 205, 224, 269, 278, 337, 339, 398, 404, 444, 452, 521, 543], "ζ = 1/2": [99, 99, 113, 113, 161, 161, 216, 216, 265, 265, 340, 340, 400, 400, 449, 449, 533, 533]}, "(ζ, ζ, 0)": {"ζ = 0": [0, 0, 0, 50, 164, 203, 207, 217, 311, 313, 328, 328, 399, 414, 429, 456, 497, 558], "ζ = 1/8*": [23, 33, 68, 84, 154, 197, 202, 222, 288, 318, 328, 334, 397, 413, 433, 457, 502, 552], "ζ = 1/4*": [47, 67, 99, 135, 142, 178, 193, 208, 269, 328, 330, 340, 396, 410, 441, 459, 506, 534], "ζ = 3/8*": [72, 99, 119, 122, 130, 151, 174, 182, 315, 329, 334, 341, 403, 408, 450, 458, 496, 505], "ζ = 1/2": [89, 89, 113, 113, 132, 132, 177, 177, 329, 329, 345, 345, 407, 407, 457, 457, 485, 485]}, "(0, 0, ζ)": {"ζ = 0": [0, 0, 0, 50, 164, 203, 207, 207, 311, 311, 328, 328, 399, 429, 456, 456, 497, 537], "ζ = 1/8*": [39, 40, 75, 87, 184, 199, 199, 203, 296, 298, 338, 338, 400, 429, 451, 452, 494, 532], "ζ = 1/4*": [81, 82, 118, 166, 181, 182, 203, 229, 269, 271, 349, 352, 398, 426, 441, 442, 487, 517], "ζ = 3/8*": [125, 126, 156, 166, 167, 197, 234, 234, 238, 278, 356, 360, 384, 411, 432, 433, 485, 500], "ζ = 1/2": [152, 152, 167, 167, 182, 182, 205, 205, 288, 288, 361, 361, 383, 383, 429, 429, 490, 490]}}, "density_of_states": {"bin_width_cm-1": 40, "percent_of_modes": [0, 2, 8, 12, 15, 7, 4, 6, 9, 9, 9, 11, 7, 1]}, "mean_frequency_cm-1": 289, "mean_frequency_by_element_cm-1": {"V": 262, "F": 303}, "debye_temperature_of_the_mean_frequency_K": 555, "widest_gap_cm-1": 0, "zero_point_energy_meV_per_atom": 53.8, "vibrational_free_energy_meV_per_atom": {"50 K": 54, "100 K": 52, "200 K": 42, "298 K": 23, "600 K": -74, "1000 K": -259}, "vibrational_entropy_J_per_K_mol_atoms": {"50 K": 1.2, "100 K": 5.3, "200 K": 14.5, "298 K": 22.2, "600 K": 38.0, "1000 K": 50.4}, "isochoric_heat_capacity_J_per_K_mol_atoms": {"50 K": 3.1, "100 K": 9.2, "200 K": 17.3, "298 K": 20.8, "600 K": 23.8, "1000 K": 24.5}, "isochoric_specific_heat_at_298_K_J_per_g_K": 0.702, "mean_on_site_force_constant_N_per_m": {"V": 250, "F": 124}, "rms_displacement_along_one_axis_at_298_K_Å": {"V": 0.078, "F": 0.108}, "rms_displacement_along_one_axis_at_0_K_Å": {"V": 0.041, "F": 0.063}, "rms_displacement_by_axis_at_298_K_Å": {"V": {"c": 0.076, "perpendicular to c": 0.079}, "F": {"c": 0.092, "perpendicular to c": 0.116}}}, "structure": {"cell": {"a": 4.825, "c": 3.224}, "sites": [["V", "2a", 0, 0, 0], ["F", "4f", 0.3043, 0.3043, 0]], "relaxed_in": "r²SCAN+U (U = 1 eV on V)", "starting_structure": "a measured one from the Crystallography Open Database"}, "ground_state": {"method": "r²SCAN+U", "program": "dft", "energy_above_hull_meV_per_atom": 0, "magnetic_order": "antiferromagnetic"}, "notes_on_the_results": {"notes": ["The zone's boundary is listed only where a wave doubles the cell. The softest mode there has 69% of its kinetic energy on V and 31% on F, and moves the atoms mostly perpendicular to c. V moves furthest.", "The spectrum has no gap wider than 6 cm⁻¹.", "The forces are those of its calculated antiferromagnetic order at 0 K."]}, "run_times": {"this_property": ["r²SCAN+U single point (12 atoms, 128 k-points, spin-polarised): 19 s on 4 vCPUs (AMD EPYC).", "r²SCAN+U single point, 71 runs (spin-polarised): from 9 s (12 atoms, 128 k-points) to 83 s (24 atoms, 64 k-points) on 16 vCPUs, summing to 30 min.", "PBEsol+U single point, 2 runs (12 atoms, spin-polarised): 11 s (64 k-points) and 20 s (240 k-points) on 4 vCPUs (AMD EPYC).", "PBEsol+U relaxation (12 atoms, 64 k-points, spin-polarised, 5 steps): 16 s on 4 vCPUs (AMD EPYC).", "PBEsol+U single point with band energies, 2 runs (12 atoms, 240 k-points, spin-polarised): 13 s (bands at 145 k-points) and 17 s (bands at 21 k-points) on 16 vCPUs (AMD EPYC).", "PBEsol+U DFPT permittivity and Born charges with their ground state (12 atoms, 96 k-points, 192-point k-mesh for the field's response in a reduced basis, 576-point k-mesh for the sum of the electric susceptibility, spin-polarised): 2.5 min on 16 vCPUs (AMD EPYC).", "phonopy, phonon spectrum and thermal properties from given force constants (6 atoms): 3 s on 4 vCPUs (AMD EPYC).", "phonopy, phonon density of states from given force constants (6 atoms): 2 s on 4 vCPUs (AMD EPYC).", "phonopy, phonon dispersion from given force constants (6 atoms): 2 s on 4 vCPUs (AMD EPYC).", "Together these used 9.0 vCPU-hours."]}}